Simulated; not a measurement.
{"formula": "Y2NiMnO6", "space_group": "P2_1/c", "property": "lattice thermal conductivity", "of": {"temperature_K": 300}, "method": {"name": "the phonons' Boltzmann equation with three-phonon, four-phonon and isotope scattering but none by spins, and wave-like tunnelling between branches, on forces from r²SCAN+U", "program": "The DFT code, phono3py 4.13 and FourPhonon 1.3, with our own scripts for the force constants", "known_error": "In our test of r²SCAN near 300 K on 44 crystals that are bonded in three dimensions, it lay typically 13% above single crystals' measured values and 50% above polycrystals', and one in ten was off by a factor of 2. None of those was a metal or a magnet, or held hydrogen."}, "notes": ["The crystal is taken as perfectly ordered, and any mixing of its elements on one kind of site, as in a solid solution, would usually lower the conductivity, and greatly if their masses differ widely.", "The conductivity is a mean over directions, for the perfect lattice as it is at 0 K, whether or not that survives to this temperature.", "The force constants were fitted to the forces in 70 randomly displaced supercells, with Born charges found by perturbation theory with PBEsol+U, on the crystal as relaxed in that, with a U of 3.9 eV on Mn and 6.2 eV on Ni.", "The forces are those of the ferromagnetic state that was calculated, at 0 K. Heat that the spins carry is left out, and so is their scattering of phonons. That scattering would lower the lattice's part, above all where the spins are disordered. In our test at 300 K, MnF₂, MnO and MnTe, and NiO and Fe₂O₃ with a U, came out at 0.7 to 1.4 times their measured conductivities, but Cr₂O₃ at 3.4 times.", "The strongest bonds set the cubic forces' share, which says little of a loosely held atom.", "The carriers' medians are weighted by the heat that each mode carries, and that of the free path needn't be the product of the other two. These medians follow whichever modes still carry the heat, so more scattering can raise them.", "Branches are counted from the lowest at each wavevector.", "The phonons' mesh has 315 wavevectors, and a listed mode's share of the heat is that of all its equivalent wavevectors together. The modes nearest Γ also stand for the longer waves that the mesh misses, so their shares, and those of the lowest frequencies, depend on the mesh.", "Tunnelling between branches is in the conductivity, and is left out of the shares of the heat and of the medians.", "The grains' walls are taken to scatter every phonon. The values by axis within one grain have the bulk crystal's tunnelling.", "The heat capacity and the diffusivity too are the vibrations' alone.", "Wavevectors q are in the reciprocal axes of the conventional cell.", "The remaining notes are on the crystal's structure and ground state.", "In our tests on oxides, the gap in r²SCAN with a U missed measured ones by 0.5 eV on average, and was about as often too wide as too narrow.", "r²SCAN+U can choose the wrong magnetic order, or give one to a crystal that really has none."], "structure": {"cell": {"a": 5.225, "b": 5.543, "c": 9.104, "beta": 124.6}, "sites": [["Y", "4e", 0.2303, 0.0707, 0.7489], ["Ni", "2a", 0, 0, 0], ["Mn", "2d", 0.5, 0, 0.5], ["O", "4e", 0.1515, 0.1874, 0.4488], ["O", "4e", 0.2613, 0.7084, 0.444], ["O", "4e", 0.3637, 0.035, 0.2582]], "relaxed_in": "r²SCAN+U (U = 2.4 eV on Ni and 1.7 eV on Mn)", "starting_structure": "a calculated one from the Materials Project"}, "values": {"conductivity_W_per_m_K": 7.5, "conductivity_by_axis_W_per_m_K": {"a": 7.3, "b": 7.2, "c": 7.6}, "principal_conductivities_W_per_m_K": [7.2, 7.2, 8.1], "isotopically_pure_conductivity_W_per_m_K": 7.5, "conductivity_in_100_nm_grains_W_per_m_K": 4.8, "conductivity_by_axis_within_one_100_nm_grain_W_per_m_K": {"a": 4.7, "b": 4.6, "c": 4.9}, "frequency_below_which_heat_is_carried_in_100_nm_grains_cm-1": {"50%": 91, "90%": 252}, "percent_of_heat_by_the_lowest_three_branches_in_100_nm_grains": 65, "lattice_thermal_diffusivity_mm2_per_s": 2.5, "isochoric_heat_capacity_MJ_per_m3_K": 2.95, "heat_carriers": {"median_free_path_nm": 52, "median_speed_km_per_s": 3.6, "median_lifetime_ps": 11, "percent_of_heat_capacity_that_carries_half_the_heat": 0.5}, "frequency_below_which_heat_is_carried_cm-1": {"50%": 71, "90%": 209}, "percent_of_heat_by_frequency_cm-1": {"0 to 50": 23, "50 to 100": 50, "100 to 150": 12, "150 to 200": 5, "200 to 250": 5, "250 to 300": 2, "over 300": 4}, "percent_of_heat_by_branch": {"1": 25, "2": 25, "3": 27, "4": 4, "5": 1, "6": 1, "7 to 60": 17}, "modes_that_carry_the_most_heat": [{"branch": 3, "at": "q = (1/9, 0, 0)", "equivalent_wavevectors": 2, "frequency_cm-1": 61, "speed_km_per_s": 6.9, "lifetime_ps": 31, "percent_of_heat": 4.4}, {"branch": 3, "at": "q = (1/9, 0, −1/5)", "equivalent_wavevectors": 2, "frequency_cm-1": 57, "speed_km_per_s": 6.8, "lifetime_ps": 30, "percent_of_heat": 4.0}, {"branch": 3, "at": "q = (0, 1/7, 0)", "equivalent_wavevectors": 2, "frequency_cm-1": 59, "speed_km_per_s": 6.7, "lifetime_ps": 24, "percent_of_heat": 3.5}, {"branch": 3, "at": "q = (0, 1/7, 1/5)", "equivalent_wavevectors": 4, "frequency_cm-1": 91, "speed_km_per_s": 6.8, "lifetime_ps": 11, "percent_of_heat": 2.8}, {"branch": 3, "at": "q = (1/9, 1/7, 0)", "equivalent_wavevectors": 4, "frequency_cm-1": 87, "speed_km_per_s": 6.6, "lifetime_ps": 11, "percent_of_heat": 2.6}, {"branch": 3, "at": "q = (0, 0, 1/5)", "equivalent_wavevectors": 2, "frequency_cm-1": 64, "speed_km_per_s": 6.9, "lifetime_ps": 18, "percent_of_heat": 2.5}, {"branch": 2, "at": "q = (0, 1/7, 0)", "equivalent_wavevectors": 2, "frequency_cm-1": 38, "speed_km_per_s": 4.3, "lifetime_ps": 40, "percent_of_heat": 2.5}, {"branch": 3, "at": "q = (1/9, 1/7, −1/5)", "equivalent_wavevectors": 4, "frequency_cm-1": 86, "speed_km_per_s": 6.8, "lifetime_ps": 9.8, "percent_of_heat": 2.4}], "heat_capacity_weighted_anharmonic_linewidth_percent_of_frequency": 1.6, "cubic_forces_at_classical_thermal_displacements_percent_of_harmonic": 14, "four_phonon_percent_of_heat_carrying_phonons_scattering": 5, "tunnelling_percent_of_conductivity": 6}, "ground_state": {"method": "r²SCAN+U", "program": "dft", "energy_above_hull_meV_per_atom": 0, "magnetic_order": "ferromagnetic"}, "notes_on_the_results": {"notes": ["The direction of the lowest principal value lies along b.", "The conductivity would be 5% higher without four-phonon scattering, and unchanged in the relaxation-time approximation.", "Our own correction for the longest sound waves, which phono3py's mesh samples poorly, gives 18% of the conductivity.", "Tunnelling isn't calculated again for the mean values without four-phonon scattering, with one isotope of each element and in grains, but is held at 0.43 W/(m K).", "By the fitted force constants, the lowest optical mode at Γ is 109 cm⁻¹, with 71% of its kinetic energy on Y and 16% on O; and the lowest mode of the waves that double the cell, at q = (0, 0, 1/2), is 79 cm⁻¹, moving the atoms mostly along a, with 52% of its kinetic energy on Y, 23% on O, 13% on Ni and 12% on Mn.", "A separate calculation of its harmonic spectrum, by frozen waves, found no imaginary mode at its own wavevectors."]}, "run_times": {"this_property": ["Drawing of randomly displaced supercells: 2 s on 4 vCPUs (Intel Xeon).", "r²SCAN+U single point, 74 runs (spin-polarised): from 19 s (80 atoms, 4 k-points) to 70 s (100 atoms, 2×2×2 k-mesh) on 16 vCPUs (AMD EPYC), summing to 44 min.", "PBEsol+U single point (20 atoms, 48 k-points, spin-polarised): 13 s on 4 vCPUs (AMD EPYC).", "PBEsol+U single point (20 atoms, 200 k-points, spin-polarised): 19 s on 16 vCPUs (AMD EPYC).", "PBEsol+U relaxation (20 atoms, 48 k-points, spin-polarised, 6 steps): 13 s on 16 vCPUs (AMD EPYC).", "PBEsol+U single point with band energies, 4 runs (20 atoms, 200 k-points, spin-polarised): from 13 s (bands at 10 k-points) to 25 s (bands at 115 k-points) on 16 vCPUs, summing to 85 s.", "PBEsol+U DFPT permittivity and Born charges with their ground state (20 atoms, 72 k-points, 384-point k-mesh for the field's response in a reduced basis, spin-polarised): 5.4 min on 16 vCPUs (AMD EPYC).", "phono3py and FourPhonon, phonon Boltzmann transport with three-phonon scattering and randomly sampled four-phonon processes, after a fit of force constants to given forces (20 atoms, 315 three-phonon q-points): 6.0 min on 16 vCPUs (Intel Xeon).", "Together these used 15 vCPU-hours."]}}